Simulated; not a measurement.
{"formula": "CaNi3Al2", "space_group": "P6/mmm", "property": "optical response and colour of a metal", "method": {"name": "r²SCAN", "program": "dft", "known_error": "In our tests on 21 metals, its reflectance near 633 nm missed the measured one by 4 percentage points in the median, but by 19 to 28 in copper, TiN and AuAl₂, and in an earlier test by 38 in VN."}, "notes": ["The spectrum is that of independent particles, without local fields or spin–orbit coupling. The free electrons' damping isn't calculated, but taken as 0.1 eV. The transitions between bands are smeared by 0.1 eV, and their lifetimes, which would smooth peaks and dips, are left out.", "A reflectance is a flat surface's at normal incidence, and the colour is that of its mirror reflection in daylight. They and ε are means over polarisations. The film is free-standing and has that mean ε, and the sunlight is AM1.5G. The sphere is far smaller than the wavelength, and a value for a range is a mean over photon energy. The dip is the lowest clear local minimum from 390 to 750 nm, and its place is only rough.", "The lowest plasmon is taken as the first energy at which ε₁ rises through zero with an ε₂ under 2, or under 5 if that zero is sharp. The strongest peak of energy loss can lie far higher. Over 8 eV ε₁ often grazes zero, so the plasmon can be many eV wide, and another zero could have counted. Its energy hasn't been tested against measurement."], "values": {"unscreened_plasma_energy_of_free_electrons_eV": 5.01, "least_unscreened_plasma_energy_over_polarisations_eV": 2.71, "polarisation_of_plasmon_and_onset": "along c", "lowest_plasmon_eV": 11.67, "interband_onset_eV": null, "reflectance_percent": {"450 nm": 40, "550 nm": 58, "633 nm": 69, "650 nm": 70}, "permittivity_at_633_nm": {"ε1": -10, "ε2": 8.5}, "dip_in_reflectance": {"wavelength_nm": 410, "reflectance_percent": 35}, "interband_ε2": {"0.5 eV": 68, "0.75 eV": 68, "1 eV": 42, "1.25 eV": 24, "1.5 eV": 17, "2 eV": 7.8, "3 eV": 5.0, "5 eV": 4.6}, "plasmonic_quality_−ε1/ε2_at_633_nm": 1.2, "colour_CIELAB": {"L*": 81, "a*": 3, "b*": 19, "C*": 19}, "sunlight_absorbed_by_an_opaque_piece_percent": 34, "daylight_through_a_10_nm_film_percent": 47, "width_of_hyperbolic_range_eV": 0.0, "absorption_of_a_small_sphere_in_water_um2_per_um3": {"400 to 700 nm": 28, "700 to 1350 nm": 3.9}, "mean_interband_ε2_from_800_to_2500_nm": 43}, "structure": {"cell": {"a": 5.243, "c": 3.751}, "sites": [["Ca", "1a", 0, 0, 0], ["Ni", "3g", 0.5, 0, 0.5], ["Al", "2c", "1/3", "2/3", 0]], "relaxed_in": "r²SCAN", "starting_structure": "a calculated one from the Alexandria database"}, "ground_state": {"method": "r²SCAN", "program": "dft", "energy_above_hull_meV_per_atom": 22, "magnetic_order": "none"}, "notes_on_the_results": {"notes": ["The free electrons' plasma energy is 5.01 eV (2.7 across c and 7.8 along c). The plasmon is given for light polarised along c, where the crystal conducts best. With the transitions between bands, the lowest plasmon lies at 11.67 eV, where that polarisation's ε₁ rises through zero and ε₂, with the free electrons' part, is 1.5.", "Up to 8 eV, the mean ε₂ of the transitions between bands has local peaks of 76 at 0.6 eV and 10 at 3.6 eV. For light polarised along c, the ε₂ of the transitions between bands is already over 1 at 0.3 eV, the lowest energy that is looked at, so no onset is given. A clear window, in which it stays under 1 just above the plasmon, is looked for only where the plasmon lies under 5 eV.", "At 633 nm, by axis, ε is −7.0 + 9.0i across c and −17 + 7.4i along c. Depending on the polarisation, it reflects 61% across c and 83% along c, a contrast of 22 points.", "The absorption of a small sphere of it in water has no strong, clear peak between 0.5 and 5 eV, but rises to 98 μm² per μm³ by 5 eV. The sphere's plasmon needs ε₁ near −3.5 and a small ε₂.", "From 2.61 eV to 3.94 eV, ε₁ is negative for one polarisation and positive for another, and that is the widest of several such stretches. But to count as hyperbolic it has to be larger in size than ε₂ in both, and no such range is 0.05 eV wide. Within that stretch it comes nearest at 3.05 eV, where ε is 4.6 + 5.1i across c and −4.6 + 5.2i along c."]}, "run_times": {"this_property": ["r²SCAN single point with independent-particle optics (6 atoms, 972 k-points, 48 empty bands, k·p interpolation between the k-points): 6.7 min on 4 vCPUs (AMD EPYC)."]}}